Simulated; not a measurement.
{"formula": "SrNb2As2", "space_group": "I4/mmm", "property": "optical response and colour of a metal", "method": {"name": "r²SCAN", "program": "dft", "known_error": "In our tests on 21 metals, its reflectance near 633 nm missed the measured one by 4 percentage points in the median, but by 19 to 28 in copper, TiN and AuAl₂, and in an earlier test by 38 in VN."}, "notes": ["The spectrum is that of independent particles, without local fields or spin–orbit coupling. The free electrons' damping isn't calculated, but taken as 0.1 eV. The transitions between bands are smeared by 0.1 eV, and their lifetimes, which would smooth peaks and dips, are left out.", "A reflectance is a flat surface's at normal incidence, and the colour is that of its mirror reflection in daylight. They and ε are means over polarisations. The film is free-standing and has that mean ε, and the sunlight is AM1.5G. The sphere is far smaller than the wavelength, and a value for a range is a mean over photon energy.", "The lowest plasmon is taken as the first energy at which ε₁ rises through zero with an ε₂ under 2, or under 5 if that zero is sharp. The strongest peak of energy loss can lie far higher. Over 8 eV ε₁ often grazes zero, so the plasmon can be many eV wide, and another zero could have counted. Its energy hasn't been tested against measurement."], "structure": {"cell": {"a": 4.032, "c": 13.648}, "sites": [["Sr", "2a", 0, 0, 0], ["Nb", "4d", 0, 0.5, 0.25], ["As", "4e", 0, 0, 0.3772]], "relaxed_in": "r²SCAN", "starting_structure": "a calculated one from the Alexandria database"}, "values": {"unscreened_plasma_energy_of_free_electrons_eV": 3.88, "least_unscreened_plasma_energy_over_polarisations_eV": 2.18, "polarisation_of_plasmon_and_onset": "across c", "lowest_plasmon_eV": 16.62, "interband_onset_eV": null, "reflectance_percent": {"450 nm": 45, "550 nm": 42, "633 nm": 43, "650 nm": 42}, "permittivity_at_633_nm": {"ε1": 9.3, "ε2": 14}, "interband_ε2": {"0.5 eV": 11, "0.75 eV": 7.9, "1 eV": 10, "1.25 eV": 11, "1.5 eV": 13, "2 eV": 14, "3 eV": 14, "5 eV": 7.6}, "colour_CIELAB": {"L*": 72, "a*": 2, "b*": -2, "C*": 3}, "sunlight_absorbed_by_an_opaque_piece_percent": 54, "daylight_through_a_10_nm_film_percent": 29, "width_of_hyperbolic_range_eV": 0.36, "absorption_of_a_small_sphere_in_water_um2_per_um3": {"400 to 700 nm": 13, "700 to 1350 nm": 7.6}, "mean_interband_ε2_from_800_to_2500_nm": 10}, "ground_state": {"method": "r²SCAN", "program": "dft", "energy_above_hull_meV_per_atom": 55, "magnetic_order": "none"}, "notes_on_the_results": {"notes": ["The free electrons' plasma energy is 3.88 eV (4.5 across c and 2.2 along c). The plasmon is given for light polarised across c, where the crystal conducts best. That polarisation's ε₁ first rises through zero at 1.07 eV, but with an ε₂ of 7.3 that is too damped to count as a plasmon. The lowest zero that is sharp, or has little loss, is the plasmon at 16.62 eV.", "Up to 8 eV, the mean ε₂ of the transitions between bands has local peaks of 17 at 2.7 eV and 11 at 5.6 eV. For light polarised across c, the ε₂ of the transitions between bands is already over 1 at 0.3 eV, the lowest energy that is looked at, so no onset is given. A clear window, in which it stays under 1 just above the plasmon, is looked for only where the plasmon lies under 5 eV.", "Between 0.5 and 5 eV, a small sphere of it in water absorbs with its most prominent peak at 4.56 eV, where its cross-section for each volume is 51 μm² per μm³ and ε is −0.59 + 6.4i for the polarisation that absorbs most. The sphere's plasmon needs ε₁ near −3.5 and a small ε₂.", "From 0.51 eV to 0.87 eV the crystal is hyperbolic: ε₁ is negative for one polarisation and positive for another, and in both larger in size than ε₂. The loss matters least at 0.61 eV, where ε is −45 + 19i across c and 15 + 6.7i along c. Its lower end is set by the positive ε₁, and just beyond it ε is 5.3 + 5.9i along c. Its upper end is set by the positive ε₁, and just beyond it ε is 18 + 19i along c."]}, "run_times": {"this_property": ["r²SCAN single point with independent-particle optics (5 atoms, 512 k-points, 81 bands, k·p interpolation between the k-points): 49 s on 4 vCPUs (AMD EPYC)."]}}